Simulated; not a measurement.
{"formula": "LiAc2TaS6", "space_group": "R-3", "property": "refractive index and optical absorption", "method": {"name": "r²SCAN by independent particles, moved to HSE06's gap, without excitons, local fields, phonons or spin–orbit coupling", "program": "dft", "known_error": "In our tests on 54 crystals with direct gaps over 1.2 eV, it missed the refractive index measured below the gap by 3% on average, while Abbe numbers were about a quarter too high, and absorption near the edge was often only half the measured."}, "notes": ["The onsets share the error of HSE06's gap. In our tests on 150 semiconductors to which it gave 1 to 4 eV, HSE06 missed the measured gap by 0.3 eV on average, and was up to about 1 eV too narrow in ionic ones.", "The remaining notes are on the crystal's structure and ground state.", "The gap in r²SCAN is typically 20 to 30% too narrow, by our tests."], "structure": {"cell": {"a": 6.993, "c": 15.936}, "sites": [["Li", "3a", 0, 0, 0], ["Ac", "6c", 0, 0, 0.2468], ["Ta", "3b", 0, 0, 0.5], ["S", "18f", 0.0123, 0.4285, 0.2521]], "relaxed_in": "r²SCAN", "starting_structure": "a calculated one from the Alexandria database"}, "values": {"refractive_index_at_long_wavelengths": 2.83, "electronic_permittivity": 8.04, "refractive_index_at_589_nm": 3.63, "refractive_index_at_589_nm_by_polarisation": {"across c": 3.45, "along c": 3.99}, "birefringence_at_long_wavelengths": 0.039, "birefringence_at_589_nm": 0.543, "abbe_number": null, "onset_of_direct_absorption_at_1_per_μm_eV": 1.92, "onset_above_band_gap_eV": 0.2, "onset_of_direct_absorption_at_10_per_μm_eV": 2.21, "direct_absorption_at_589_nm_per_μm": 4.7, "efficiency_of_an_ideal_solar_cell_0.5_μm_thick_by_direct_absorption_percent": 22.4}, "ground_state": {"method": "r²SCAN", "program": "dft", "energy_above_hull_meV_per_atom": 10, "magnetic_order": "none"}, "notes_on_the_results": {"notes": ["Every transition is moved up by 0.48 eV, which makes the least direct gap 1.79 eV, as in HSE06. The band gap in HSE06 is 1.72 eV, and without phonons nothing is absorbed between the two.", "The transition across r²SCAN's least direct gap, at Γ, is weak: its Kane energy 2|p|²/m is 0.39 eV, as a mean over polarisations (0.00 across c and 1.2 along c). The first transition at that point whose mean Kane energy is 1 eV or more lies 0.78 eV higher.", "Some polarisation reaches 1 per μm at 1.84 eV, and at 1.96 eV all of them do, a spread of 0.13 eV. By axis, it is first reached at 1.96 eV across c and 1.84 eV along c.", "Up to 9 eV, the mean ε₂, smoothed by 0.1 eV, has peaks of 7.4 at 2.4 eV and 11 at 6.2 eV.", "Light of 589 nm lies above the direct gap, so the index there is the real part of a complex one, which we haven't tested and which can change fast with the wavelength. The mean index doesn't rise from 656 nm to 486, where it is 3.35 and 2.93, so it has no Abbe number.", "Sunlight (AM1.5G) offers 22.0 mA/cm² above the band gap of 1.72 eV, of which a film 500 nm thick on a mirror, with no reflection at its front, absorbs 17.2 by direct transitions. With only the radiative loss of a perfect absorber with that gap, a film's efficiency would be 22.4%."]}, "run_times": {"this_property": ["HSE06 single point (10 atoms, 4×4×4 k-mesh): 8 s on 16 vCPUs (AMD EPYC).", "r²SCAN single point with independent-particle optics, 2 runs (10 atoms, 80 k-points): 15 s (1 k-point for the optics, 44 empty bands) and 14 min (72 empty bands, k·p interpolation between the k-points) on 4 vCPUs (Intel Xeon).", "Together these used 60 vCPU-minutes."]}}